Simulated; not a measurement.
{"formula": "YPd3Au4", "space_group": "I4/mmm", "property": "optical response and colour of a metal", "method": {"name": "r²SCAN", "program": "dft", "known_error": "In our tests on 21 metals, its reflectance near 633 nm missed the measured one by 4 percentage points in the median, but by 19 to 28 in copper, TiN and AuAl₂, and in an earlier test by 38 in VN."}, "notes": ["The spectrum is that of independent particles, without local fields or spin–orbit coupling. The free electrons' damping isn't calculated, but taken as 0.1 eV. The transitions between bands are smeared by 0.1 eV, and their lifetimes, which would smooth peaks and dips, are left out.", "A reflectance is a flat surface's at normal incidence, and the colour is that of its mirror reflection in daylight. They and ε are means over polarisations. The film is free-standing and has that mean ε, and the sunlight is AM1.5G. The sphere is far smaller than the wavelength, and a value for a range is a mean over photon energy.", "r²SCAN puts the filled d bands of Au too high, so any transitions from them begin too low, in a true metal by some tenths of an eV.", "The lowest plasmon is taken as the first energy at which ε₁ rises through zero with an ε₂ under 2, or under 5 if that zero is sharp."], "structure": {"cell": {"a": 4.137, "c": 16.309}, "sites": [["Y", "2a", 0, 0, 0], ["Pd", "2b", 0, 0, 0.5], ["Pd", "4e", 0, 0, 0.2532], ["Au", "8g", 0, 0.5, 0.1309]], "relaxed_in": "r²SCAN", "starting_structure": "a calculated one from the Alexandria database"}, "values": {"unscreened_plasma_energy_of_free_electrons_eV": 3.81, "least_unscreened_plasma_energy_over_polarisations_eV": 3.23, "polarisation_of_plasmon_and_onset": "across c", "lowest_plasmon_eV": null, "interband_onset_eV": null, "reflectance_percent": {"450 nm": 52, "550 nm": 53, "633 nm": 52, "650 nm": 52}, "permittivity_at_633_nm": {"ε1": 0.51, "ε2": 18}, "interband_ε2": {"0.5 eV": 96, "0.75 eV": 56, "1 eV": 26, "1.25 eV": 24, "1.5 eV": 20, "2 eV": 18, "3 eV": 13, "5 eV": 6.2}, "colour_CIELAB": {"L*": 78, "a*": -1, "b*": 0, "C*": 1}, "sunlight_absorbed_by_an_opaque_piece_percent": 41, "daylight_through_a_10_nm_film_percent": 25, "width_of_hyperbolic_range_eV": 0.0, "absorption_of_a_small_sphere_in_water_um2_per_um3": {"400 to 700 nm": 16, "700 to 1350 nm": 6.4}, "mean_interband_ε2_from_800_to_2500_nm": 39}, "ground_state": {"method": "r²SCAN", "program": "dft", "energy_above_hull_meV_per_atom": 52, "magnetic_order": "none"}, "notes_on_the_results": {"notes": ["The free electrons' plasma energy is 3.81 eV (4.1 across c and 3.2 along c). The plasmon is given for light polarised across c, where the crystal conducts best. That polarisation's ε₁ first rises through zero at 3.92 eV, but with an ε₂ of 8.7 that is too damped to count as a plasmon. That polarisation has no plasmon up to 24 eV.", "For light polarised across c, the ε₂ of the transitions between bands is already over 1 at 0.3 eV, the lowest energy that is looked at, so no onset is given.", "At 633 nm, by axis, ε is −1.6 + 19i across c and 4.7 + 16i along c. Depending on the polarisation, it reflects 55% across c and 46% along c, a contrast of 9 points.", "The absorption of a small sphere of it in water has no strong, clear peak between 0.5 and 5 eV, but rises to 77 μm² per μm³ by 5 eV. The sphere's plasmon needs ε₁ near −3.5 and a small ε₂.", "From 5.68 eV to 7.41 eV, ε₁ is negative for one polarisation and positive for another, and that is the widest of several such stretches. But to count as hyperbolic it has to be larger in size than ε₂ in both, and no such range is 0.05 eV wide. Within that stretch it comes nearest at 6.10 eV, where ε is −0.91 + 4.3i across c and 0.91 + 4.3i along c.", "The remaining notes are on the crystal's structure and ground state.", "Another structure of this formula, one from Alexandria in space group Immm, lies 34 meV per atom below the crystal."]}, "run_times": {"this_property": ["r²SCAN single point with independent-particle optics (8 atoms, 512 k-points, 134 bands, k·p interpolation between the k-points): 2.3 min on 4 vCPUs (Intel Xeon)."]}}